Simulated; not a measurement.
{"formula": "YP5O14", "space_group": "C2/c", "property": "spin–orbit splittings at the band edges", "method": {"name": "r²SCAN with spin–orbit coupling", "program": "dft", "known_error": "In our tests on 11 semiconductors with no atom heavier than tellurium, r²SCAN's split-off energies were typically 5% under the measured ones (in Carrier and Wei, arXiv:cond-mat/0403409), while its gaps are usually too narrow, and its spin splittings have had only one test against measurement (Sakano et al., arXiv:1205.3005)."}, "notes": ["The bands, and so the gap, were made self-consistent with spin–orbit coupling, with no atom moved.", "The crystal has an inversion, which with time reversal keeps every level twofold, so no band's spins are split.", "Coordinates of k are in the reciprocal axes of the conventional cell.", "The remaining notes are on the crystal's structure and ground state.", "The gap in r²SCAN is typically 20 to 30% too narrow, by our tests."], "structure": {"cell": {"a": 12.919, "b": 12.791, "c": 12.467, "beta": 91.43}, "sites": [["Y", "4e", 0, 0.0201, 0.25], ["Y", "4e", 0, 0.4684, 0.25], ["P", "8f", 0.0239, 0.3486, 0.5336], ["P", "8f", 0.146, 0.034, 0.9996], ["P", "8f", 0.1488, 0.1683, 0.6029], ["P", "8f", 0.1779, 0.2483, 0.2605], ["P", "8f", 0.1823, 0.3632, 0.8906], ["O", "8f", 0.0239, 0.3983, 0.4273], ["O", "8f", 0.0602, 0.4028, 0.6327], ["O", "8f", 0.0769, 0.0655, 0.087], ["O", "8f", 0.0855, 0.2393, 0.5223], ["O", "8f", 0.0899, 0.1287, 0.693], ["O", "8f", 0.0918, 0.3019, 0.9437], ["O", "8f", 0.113, 0.038, 0.8863], ["O", "8f", 0.1161, 0.1549, 0.2844], ["O", "8f", 0.1291, 0.3491, 0.2322], ["O", "8f", 0.1527, 0.4516, 0.8219], ["O", "8f", 0.1935, 0.0822, 0.5273], ["O", "8f", 0.2419, 0.2731, 0.8348], ["O", "8f", 0.2441, 0.2375, 0.636], ["O", "8f", 0.2496, 0.3966, 0.9916]], "relaxed_in": "r²SCAN", "starting_structure": "a calculated one from the Materials Project"}, "values": {"r²SCAN_gap_without_the_coupling_eV": 6.3, "r²SCAN_gap_with_the_coupling_eV": 6.3, "valence_top_at": "zone-boundary point k = (1, 0, 0)", "conduction_bottom_at": "Γ", "valence_spin_splitting_meV": 0, "valence_spin_splitting_coefficient_α_eV_Å": 0, "conduction_spin_splitting_meV": 0, "conduction_spin_splitting_coefficient_α_eV_Å": 0}, "ground_state": {"method": "r²SCAN", "program": "dft", "energy_above_hull_meV_per_atom": 0, "magnetic_order": "none"}, "notes_on_the_results": {"notes": ["Without the coupling, neither edge is a threefold level that lies clear of the other bands, so no split-off energy is given."]}, "run_times": {"this_property": ["r²SCAN+SOC single point with band energies (80 atoms, 12 k-points, with a search for the band edges over many further k-points): 74 s on 16 vCPUs (AMD EPYC)."]}}